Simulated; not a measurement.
{"film": "amorphous In–Ga oxide (In:Ga = 1:5)", "defect": "one added H", "series": "Added H atoms in amorphous In–Ga oxide (In:Ga = 1:5), from site to site", "method": "Plane-wave PAW DFT in our DFT code, at the one k-point (¼, ¼, ¼) and at the film's own fixed lattice. r²SCAN found the structures, with the middle of a smooth cutoff at 330 eV in the searches and then at 540 eV. HSE06, DD-PBE0 and HISS are single points at those structures, at 510 eV. DD-PBE0 has 1/ε∞ = 0.298 of exact exchange, by the film's calculated ε∞, and HISS is a double range-separated hybrid. An even number of electrons was relaxed without spin, and then tested for a lower magnetic state in r²SCAN, but in the hybrids only at saddles with a narrow gap. \"HSE06, relaxed\" is no single point, but has each structure converged again in HSE06. At each charge DFT relaxed starting structures about the site, and for a full shell that stayed there a learned potential proposed more. The lowest form at the site was taken, which needn't be the lowest in the cell. Where hops were searched, it then settled, step by step, into any lower minimum that it reaches with its electrons kept, either over less than 0.2 eV or, if that minimum is no hop away, by a way no higher than its lowest hop. Values are for the settled form unless they say otherwise. H was searched throughout one sphere, of radius 3.5 Å about an O, so its forms lie at different places. At +1 it's a hydroxyl. At −1 it was searched as H⁻ on metal, and separately as a hydroxyl beside two electrons that metals trap within 4.2 Å of the H, and a level takes the lower of those in each method unless it says otherwise. That second search mostly began by drawing two metals together as the O between them made way. It had no learned potential, hops or settling, so how fast its form arises is unknown, and charge 0 wasn't started from it. A hop moves an O or H by over 1.5 Å to another site, or changes what an H is bonded to. It keeps any trapped electrons at every minimum and saddle on its way, and in r²SCAN has a barrier back of at least 0.15 eV. Its barrier is r²SCAN's highest saddle over the start, with no zero-point energy or correction for images. Where it has several, those within 0.1 eV of that one were tested too, and some lower ones, as where its prefactor is large. Its rate adds the waiting time over any of them that lengthens the wait by a quarter or more in some method. An untested one may still be the slowest. A rate is along that one way, and counts no time in any minimum but the start. A hop's end may fall further. A single hop may be undone, so these aren't the activation energies of diffusion. Climbing-image nudged elastic bands (NEBs) ran towards the likeliest neighbouring minima. A saddle was sought at each hump, and any that converged was relaxed down both sides, until saddles, or NEBs with no hump, joined the two ends, or a few rounds had run. The lowest hops found are given, with each sort of end in turn. Rates are from harmonic transition-state theory with quantum modes and no thermal expansion, times Skodje and Truhlar's tunnelling factor for a parabolic barrier. A prefactor is one saddle's rate divided by exp(−barrier/kT), so it includes the zero-point energy, which the barrier leaves out. Every method's rate has r²SCAN's prefactor, in which any other mode within 15 cm⁻¹ of zero counts as 15. The modes are the whole cell's, at the lower cutoff. Structures and charges are r²SCAN's. In, Ga and Zn count as bonded to O within 2.65, 2.35 and 2.5 Å, and to H within 2.45, 2.2 and 2.25. A bond to O is broken or made if it passes that by 0.15 Å on both sides. Coordinates are in Å from the O, the vacant site, the H or the middle of two H.", "film's_making": "The film is modelled by 8 cubic, periodic and stoichiometric cells of 180 atoms, with no surface and no hydrogen of their own. A learned potential cooled each from a melt, at 10 K/ps from 1,900 to 700 K, at no pressure. r²SCAN relaxed the cells to zero pressure, though a cube keeps a shear stress of about 1 GPa, and aged them: it put a vacancy (neutral, and +2) or a proton at each O, or a hydride beside each metal atom, relaxed, undid that and relaxed again, and kept any form that was over 0.04 eV lower with no O–O or metal–metal bond. A wider search can still find lower ones. A sputtered or ALD film isn't made so, and its structure may differ.", "known_errors": "At 34 sites r²SCAN's search was repeated with twice the effort and another seed. Of their 50 lowest barriers, 37 stayed within 0.05 eV. The rest moved by a median of 24%, and three several-fold, mostly as the defect began in another form. At the full cutoff and with opposite finite differences, 12 hops' r²SCAN prefactors moved by 0.08 of a decade (root mean square; 20%), but the harmonic approximation itself wasn't tested. Converged again in cells eight times as large, in r²SCAN at the lower cutoff, 61 barriers moved by 0.10 eV (root mean square; 12% of their mean), and most where the defect rearranges the film widely. Nine more had saddles whose filled level lay over r²SCAN's conduction edge or within 0.3 eV of it, and at least four of those ionised. Even with their electrons kept at the defect, the nine fell by 25% on average (17% in HSE06 at those structures), and two by over 75%. At the same structures, 31 r²SCAN barriers differed in VASP by 0.05 eV (root mean square; 6%). Against the RPA at the same structures, 36 barriers of defects with H were on average 12% lower in r²SCAN, and 7 to 8% in HSE06 and DD-PBE0, while HISS's scattered by 12%. For 24 of bare vacancies, the root mean square difference was 5% in HSE06 and DD-PBE0, 10% in r²SCAN and 14% in HISS. ", "lab_check": "We found no measurement of single hops in a film, or of H⁻'s, so only H⁺'s long-range diffusion was tested. For H⁺ in crystalline In₂O₃, HSE06's diffusivity at 450 °C was 6 times the measured one, within our bar of 30 times, but its activation energy was 44% (0.21 eV) too high, which misses our bar of 25%. In amorphous InGaZnO₄, HSE06's diffusivity (a geometric mean of eight cells) was off from four measured ones by a factor of 12 (from the logarithms' root mean square), within the bar of 30, being about 12 times too low at 100 °C and 19 times too high at 400. Its activation energy was 54% (0.44 eV) over the slope through those four, which misses the bar of 25%, and the other methods' were 46 to 68% over. The search was widened after the first comparison, in which HSE06 had a factor of 14 and 61%. The four are from one study, by way of a later paper's figure, of films rich in H whose ratio we took to be 1:1:1, and don't lie on one line: deuterium's slope up to 200 °C is 0.89 eV, and H's from 300 °C is 1.29. In crystalline ZnO, where we set no bar as measured slopes disagree, HSE06's diffusivity at 300 °C was about 85 times two measured ones, which traps may lower. Models of films' anneals and transistors' drift that were built on like calculations have missed their tests against measurements.", "cell": {"atoms": "In12 Ga60 O108", "side_Å": 12.98, "film's_density_g/cm³": 5.5}, "site": "cell 8, site 99, an O that was chosen at random, apart from its cell's others", "charges": [{"charge": "+1", "start": {"hydrogen_is": "a hydroxyl", "hydrogen": [{"nearest_O_Å": 0.981, "next_O_Å": 1.86, "between_those_O_Å": 2.79, "nearest_O's_metals": "Ga at 2.00 Å (5 O), In at 2.23 Å (6 O), Ga at 2.26 Å (6 O)", "Bader_charge_e": 0.61}]}, "search": "18 relaxations at neighbouring places, 28 NEBs and 35 saddles", "hops": [{"hop": "the proton moves to another O", "saddles_on_the_way": 1, "H_moves_Å": [1.43], "film's_change": {"furthest_move": "O by 0.31 Å"}, "saddle": {"its_unstable_mode_moves_most": "H", "hydrogen": [{"nearest_O_Å": 1.194, "next_O_Å": 1.27, "between_those_O_Å": 2.43, "nearest_O's_metals": "Ga at 1.90 Å (4 O), Ga at 2.00 Å (5 O), In at 2.32 Å (6 O)", "Bader_charge_e": 0.62}], "atoms_within_3.5_Å_of_the_moving_H_xyz": "H 0.00 0.00 0.00; O 1.14 -0.36 0.05; O -1.20 0.12 -0.41; Ga 0.76 -2.22 -0.08; Ga -0.78 -0.43 -2.23; O -0.72 -0.35 2.27; Ga 1.95 1.14 -1.01; Ga -2.25 -0.43 1.20; O -0.08 -2.15 -1.68; O 0.98 0.24 -2.73; O -0.40 -2.79 1.29; O 2.53 1.74 0.68; In 2.71 -0.11 1.74; O 1.03 2.64 -1.62; In -2.59 1.86 -0.91; O -1.47 1.42 -2.73; O -2.90 1.33 1.44", "imaginary_wavenumber_cm⁻¹": 863}, "end": {"hydrogen_is": "a hydroxyl", "hydrogen": [{"nearest_O_Å": 0.979, "next_O_Å": 2.02, "between_those_O_Å": 2.8, "nearest_O's_metals": "Ga at 2.01 Å (5 O), Ga at 2.06 Å (5 O), In at 2.31 Å (6 O)", "Bader_charge_e": 0.62}]}, "end_over_the_start_eV": {"r²SCAN": 0.45, "HSE06": 0.48, "DD-PBE0": 0.49, "HISS": 0.52, "HSE06, relaxed": 0.48}, "barrier_eV": {"r²SCAN": 0.79, "HSE06": 0.83, "DD-PBE0": 0.87, "HISS": 0.96, "HSE06, relaxed": 0.83}, "barrier's_range_across_methods": {"eV": 0.17, "percent_of_their_mean": 20}, "zero-point_change_eV": -0.15, "rates": {"100 °C": {"prefactor_THz": 1500.0, "log10_of_the_rate_per_second": {"r²SCAN": 4.6, "HSE06": 4.0, "DD-PBE0": 3.4, "HISS": 2.2, "HSE06, relaxed": 3.9}, "range_in_decades": 2.3, "H's_rate_over_D's": 4.4}, "250 °C": {"prefactor_THz": 400.0, "log10_of_the_rate_per_second": {"r²SCAN": 7.0, "HSE06": 6.6, "DD-PBE0": 6.2, "HISS": 5.4, "HSE06, relaxed": 6.6}, "range_in_decades": 1.7, "H's_rate_over_D's": 2.9}, "400 °C": {"prefactor_THz": 200.0, "log10_of_the_rate_per_second": {"r²SCAN": 8.4, "HSE06": 8.1, "DD-PBE0": 7.8, "HISS": 7.1, "HSE06, relaxed": 8.1}, "range_in_decades": 1.3, "H's_rate_over_D's": 2.3}}}, {"hop": "the proton moves to another O", "saddles_on_the_way": 1, "H_moves_Å": [3.57], "film's_change": {"furthest_move": "O by 0.66 Å", "move_over_0.5_Å": "1 O", "bonds_broken": "1 Ga–O"}, "saddle": {"its_unstable_mode_moves_most": "H", "hydrogen": [{"nearest_O_Å": 1.199, "next_O_Å": 1.2, "between_those_O_Å": 2.4, "nearest_O's_metals": "Ga at 1.87 Å (4 O), Ga at 1.92 Å (4 O)", "Bader_charge_e": 0.61}], "atoms_within_3.5_Å_of_the_moving_H_xyz": "H 0.00 0.00 0.00; O 0.20 -1.06 -0.53; O -0.07 1.02 0.63; Ga 0.82 -0.26 1.90; Ga -1.72 1.38 -0.37; Ga 1.51 -0.41 -1.77; Ga 0.19 -2.72 0.33; O -0.91 -0.86 2.56; O -0.94 1.95 -2.02; O 2.22 1.23 -1.53; O -2.79 0.42 0.90; O 2.68 0.01 1.32; O 1.43 -2.15 1.68; O 0.52 -0.33 -3.27; O 0.98 1.01 3.13", "imaginary_wavenumber_cm⁻¹": 613}, "end": {"hydrogen_is": "a hydroxyl", "hydrogen": [{"nearest_O_Å": 0.98, "next_O_Å": 2.02, "between_those_O_Å": 2.94, "nearest_O's_metals": "Ga at 1.91 Å (4 O), Ga at 2.03 Å (4 O)", "Bader_charge_e": 0.62}]}, "end_over_the_start_eV": {"r²SCAN": 0.71, "HSE06": 0.75, "DD-PBE0": 0.77, "HISS": 0.8, "HSE06, relaxed": 0.75}, "barrier_eV": {"r²SCAN": 1.13, "HSE06": 1.15, "DD-PBE0": 1.17, "HISS": 1.19, "HSE06, relaxed": 1.15}, "barrier's_range_across_methods": {"eV": 0.06, "percent_of_their_mean": 5}, "zero-point_change_eV": -0.14, "rates": {"100 °C": {"prefactor_THz": 1800.0, "log10_of_the_rate_per_second": {"r²SCAN": 0.0, "HSE06": -0.2, "DD-PBE0": -0.5, "HISS": -0.9, "HSE06, relaxed": -0.3}, "range_in_decades": 0.8, "H's_rate_over_D's": 4.0}, "250 °C": {"prefactor_THz": 570.0, "log10_of_the_rate_per_second": {"r²SCAN": 3.8, "HSE06": 3.7, "DD-PBE0": 3.5, "HISS": 3.2, "HSE06, relaxed": 3.7}, "range_in_decades": 0.6, "H's_rate_over_D's": 2.7}, "400 °C": {"prefactor_THz": 320.0, "log10_of_the_rate_per_second": {"r²SCAN": 6.0, "HSE06": 5.9, "DD-PBE0": 5.8, "HISS": 5.6, "HSE06, relaxed": 5.9}, "range_in_decades": 0.5, "H's_rate_over_D's": 2.2}}}, {"hop": "the proton moves to another O", "saddles_on_the_way": 2, "H_moves_Å": [4.18], "film's_change": {"furthest_move": "O by 0.55 Å", "move_over_0.5_Å": "1 O", "bonds_broken": "1 Ga–O", "bonds_made": "3 Ga–O"}, "saddle": {"its_unstable_mode_moves_most": "H", "hydrogen": [{"nearest_O_Å": 1.19, "next_O_Å": 1.26, "between_those_O_Å": 2.45, "nearest_O's_metals": "Ga at 1.90 Å (4 O), Ga at 1.95 Å (5 O), In at 2.59 Å (6 O)", "Bader_charge_e": 0.59}], "atoms_within_3.5_Å_of_the_moving_H_xyz": "H 0.00 0.00 0.00; O -0.62 0.20 0.99; O 0.75 -0.18 -1.00; In 1.67 1.26 0.44; Ga -1.43 -1.54 0.67; Ga -0.64 -0.33 -2.35; O -1.73 -1.31 -1.16; O 2.10 -0.72 1.08; Ga 1.67 -1.83 -0.34; O 0.12 -2.59 0.57; O -1.29 1.39 -1.98; Ga -0.20 0.63 2.79; O 0.69 3.06 0.01; O 1.58 1.24 2.63; Ga -2.93 1.53 -1.05", "imaginary_wavenumber_cm⁻¹": 811}, "end": {"hydrogen_is": "a hydroxyl", "hydrogen": [{"nearest_O_Å": 0.969, "next_O_Å": 2.26, "between_those_O_Å": 2.88, "nearest_O's_metals": "Ga at 1.97 Å (4 O), Ga at 2.16 Å (5 O), In at 2.32 Å (6 O)", "Bader_charge_e": 0.58}]}, "end_over_the_start_eV": {"r²SCAN": 0.37, "HSE06": 0.37, "DD-PBE0": 0.37, "HISS": 0.39, "HSE06, relaxed": 0.37}, "barrier_eV": {"r²SCAN": 1.28, "HSE06": 1.34, "DD-PBE0": 1.39, "HISS": 1.52, "HSE06, relaxed": 1.34}, "barrier's_range_across_methods": {"eV": 0.25, "percent_of_their_mean": 18}, "zero-point_change_eV": -0.16, "other_saddles_that_slow_it": [{"over_r²SCAN's_highest_eV": {"r²SCAN": -0.14, "HSE06": -0.2, "DD-PBE0": -0.24, "HISS": -0.35}, "imaginary_wavenumber_cm⁻¹": 221, "zero-point_change_eV": -0.05, "prefactor_THz": {"100 °C": 49.0, "250 °C": 41.0, "400 °C": 38.0}}], "rates": {"100 °C": {"prefactor_THz": 4400.0, "log10_of_the_rate_per_second": {"r²SCAN": -1.9, "HSE06": -2.5, "DD-PBE0": -3.1, "HISS": -4.9, "HSE06, relaxed": -2.5}, "range_in_decades": 3.0, "H's_rate_over_D's": 2.7}, "250 °C": {"prefactor_THz": 1200.0, "log10_of_the_rate_per_second": {"r²SCAN": 2.4, "HSE06": 2.1, "DD-PBE0": 1.7, "HISS": 0.4, "HSE06, relaxed": 2.1}, "range_in_decades": 2.0, "H's_rate_over_D's": 2.0}, "400 °C": {"prefactor_THz": 610.0, "log10_of_the_rate_per_second": {"r²SCAN": 4.9, "HSE06": 4.6, "DD-PBE0": 4.3, "HISS": 3.4, "HSE06, relaxed": 4.6}, "range_in_decades": 1.5, "H's_rate_over_D's": 1.7}}, "notes": ["Its rates, and H's over D's (in r²SCAN), count the other saddle given too, while the barrier and the prefactor beside them are those of r²SCAN's highest alone. A height over it is from single points at both saddles, as the search left them, with spin tested only at a narrow gap. Relaxed HSE06 takes HSE06's."]}]}, {"charge": "−1", "start": {"hydrogen_is": "H on metal", "hydrogen": [{"nearest_O_Å": 2.429, "its_metals": "Ga at 1.53 Å (3 O), In at 2.19 Å (5 O)", "Bader_charge_e": -0.41}]}, "search": "22 relaxations at neighbouring places, 18 NEBs and 24 saddles", "ionising": "It can give electrons to the conduction band, as it becomes a hydroxyl. In r²SCAN the lowest such way found has its top 1.71 eV over the start. That is only an upper bound, and has no rate, since the band lies well over its true edge at this k-point.", "hops": [{"hop": "H moves among the metals", "saddles_on_the_way": 1, "H_moves_Å": [1.93], "film's_change": {"furthest_move": "O by 1.31 Å", "move_over_0.5_Å": "5 O and 1 Ga", "bonds_broken": "2 Ga–O", "bonds_made": "1 Ga–O"}, "saddle": {"its_unstable_mode_moves_most": "H", "hydrogen": [{"nearest_O_Å": 2.225, "its_metals": "Ga at 1.75 Å (4 O), Ga at 1.97 Å (5 O)", "Bader_charge_e": -0.46}], "atoms_within_3.5_Å_of_the_moving_H_xyz": "H 0.00 0.00 0.00; Ga 0.38 -1.71 0.01; Ga 1.38 1.11 -0.85; O 2.14 -0.61 -0.04; O -2.37 0.24 -0.45; Ga -1.42 -0.23 -2.04; O -0.63 -1.90 -1.52; O -1.06 -0.02 2.29; O 0.42 0.36 -2.59; O 1.87 1.94 0.80; O -0.84 -2.45 1.37; In 2.20 0.19 1.95; Ga -2.65 -0.08 1.35; O 0.46 2.73 -1.43", "imaginary_wavenumber_cm⁻¹": 133}, "end": {"hydrogen_is": "H on metal", "hydrogen": [{"nearest_O_Å": 2.495, "its_metals": "Ga at 1.58 Å (4 O)", "Bader_charge_e": -0.44}]}, "end_over_the_start_eV": {"r²SCAN": 0.14, "HSE06": 0.16, "DD-PBE0": 0.19, "HISS": 0.21, "HSE06, relaxed": 0.15}, "barrier_eV": {"r²SCAN": 0.65, "HSE06": 0.63, "DD-PBE0": 0.66, "HISS": 0.74, "HSE06, relaxed": 0.63}, "barrier's_range_across_methods": {"eV": 0.11, "percent_of_their_mean": 17}, "zero-point_change_eV": -0.06, "rates": {"100 °C": {"prefactor_THz": 32.0, "log10_of_the_rate_per_second": {"r²SCAN": 4.8, "HSE06": 5.0, "DD-PBE0": 4.6, "HISS": 3.5, "HSE06, relaxed": 4.9}, "range_in_decades": 1.5, "H's_rate_over_D's": 1.4}, "250 °C": {"prefactor_THz": 22.0, "log10_of_the_rate_per_second": {"r²SCAN": 7.1, "HSE06": 7.3, "DD-PBE0": 7.0, "HISS": 6.2, "HSE06, relaxed": 7.2}, "range_in_decades": 1.1, "H's_rate_over_D's": 1.2}, "400 °C": {"prefactor_THz": 18.0, "log10_of_the_rate_per_second": {"r²SCAN": 8.4, "HSE06": 8.5, "DD-PBE0": 8.3, "HISS": 7.7, "HSE06, relaxed": 8.5}, "range_in_decades": 0.8, "H's_rate_over_D's": 1.2}}}, {"hop": "from H on metal to a hydroxyl", "saddles_on_the_way": 1, "H_moves_Å": [2.1], "film's_change": {"furthest_move": "O by 0.48 Å", "bonds_broken": "1 Ga–O"}, "saddle": {"its_unstable_mode_moves_most": "H", "hydrogen": [{"nearest_O_Å": 1.345, "next_O_Å": 2.41, "between_those_O_Å": 2.62, "nearest_O's_metals": "Ga at 1.94 Å (5 O), Ga at 2.09 Å (6 O), In at 2.18 Å (6 O)", "its_metals": "Ga at 1.79 Å (3 O), In at 2.42 Å (5 O)", "Bader_charge_e": 0.08}], "atoms_within_3.5_Å_of_the_moving_H_xyz": "H 0.00 0.00 0.00; O -0.89 0.26 0.97; Ga 0.43 -1.42 -1.00; O -0.82 -2.25 0.26; In 2.28 0.52 0.60; Ga -0.25 -1.44 1.99; O -1.83 0.77 -1.61; Ga -2.59 0.21 0.02; O 1.77 -1.19 1.64; O 1.67 2.36 -0.50; O -0.37 -1.49 -2.67; In -0.64 1.60 2.68; O 1.47 2.02 2.06; O 2.97 0.34 -1.34; O 0.05 -0.27 3.38; Ga -1.06 0.20 -3.22; Ga 2.01 1.77 -2.22", "imaginary_wavenumber_cm⁻¹": 1268}, "end": {"hydrogen_is": "a hydroxyl", "hydrogen": [{"nearest_O_Å": 0.97, "next_O_Å": 2.17, "between_those_O_Å": 2.61, "nearest_O's_metals": "Ga at 1.96 Å (5 O), In at 2.14 Å (6 O)", "Bader_charge_e": 0.59}], "trapped_electrons": {"of_the_highest_filled_level": "Ga with 3 O has 33% (and gains 0.90 e), In with 5 O has 10% (and gains 0.23 e)", "closest_of_those_metals": "Ga–In at 2.78 Å, against 3.39 in the perfect film"}}, "end_over_the_start_eV": {"r²SCAN": 0.31, "HSE06": 0.24, "DD-PBE0": 0.28, "HISS": 0.41, "HSE06, relaxed": 0.25}, "barrier_eV": {"r²SCAN": 1.0, "HSE06": 1.03, "DD-PBE0": 1.09, "HISS": 1.25, "HSE06, relaxed": 1.03}, "barrier's_range_across_methods": {"eV": 0.25, "percent_of_their_mean": 24}, "zero-point_change_eV": -0.09, "rates": {"100 °C": {"prefactor_THz": 360.0, "log10_of_the_rate_per_second": {"r²SCAN": 1.1, "HSE06": 0.6, "DD-PBE0": -0.2, "HISS": -2.4, "HSE06, relaxed": 0.6}, "range_in_decades": 3.4, "H's_rate_over_D's": 4.3}, "250 °C": {"prefactor_THz": 100.0, "log10_of_the_rate_per_second": {"r²SCAN": 4.4, "HSE06": 4.1, "DD-PBE0": 3.5, "HISS": 1.9, "HSE06, relaxed": 4.1}, "range_in_decades": 2.5, "H's_rate_over_D's": 2.4}, "400 °C": {"prefactor_THz": 62.0, "log10_of_the_rate_per_second": {"r²SCAN": 6.3, "HSE06": 6.1, "DD-PBE0": 5.6, "HISS": 4.4, "HSE06, relaxed": 6.1}, "range_in_decades": 1.9, "H's_rate_over_D's": 1.9}}}]}], "note_on_the_runs": "A run of rough relaxations has up to four, with the time of all and the steps of the longest.", "run_times": ["rough r²SCAN relaxations of a search, in our DFT code, 11 runs (181 atoms): 329 to 1,631 s each on 4 vCPUs (AMD EPYC, Intel Xeon).", "rough r²SCAN bands, with their saddles and descents, in our DFT code, 34 runs (181 atoms): 346 to 6,631 s each on 8 vCPUs (AMD EPYC, Intel Xeon).", "rough r²SCAN bands, with their saddles and descents, in our DFT code, 12 runs (181 atoms): 629 to 5,306 s each on 4 vCPUs (AMD EPYC, Intel Xeon).", "r²SCAN saddle search and single point, in our DFT code, 6 runs (181 atoms): 214 to 753 s each on 8 vCPUs (AMD EPYC, Intel Xeon).", "single points in HSE06, DD-PBE0, HISS, with the search for lower states, in our DFT code, 10 runs (181 atoms): 41 to 68 s each on one H100.", "HSE06 saddle search and single point, in our DFT code, 5 runs (181 atoms): 28 to 45 s each on one H100.", "r²SCAN relaxation and single point, in our DFT code, 5 runs (181 atoms): 173 to 929 s each on 8 vCPUs (AMD EPYC, Intel Xeon).", "HSE06 relaxation and single point, in our DFT code, 5 runs (181 atoms): 25 to 35 s each on one H100.", "the whole cell's rough r²SCAN force constants, by finite differences, in our DFT code, 8 runs (181 atoms): 203 to 222 s each on one H100.", "single points in r²SCAN, HSE06, DD-PBE0, HISS, with the search for lower states, in our DFT code, 2 runs (181 atoms): 43 to 44 s each on one H100."]}